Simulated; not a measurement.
{"formula": "ZrAuSn2", "space_group": "P4/mmm", "property": "Bader charges", "method": {"name": "r²SCAN, with Bader's analysis of the density", "program": "our DFT code", "known_error": "In our tests on over 100 crystals, our DFT code's and VASP's mean charges of an element differed by 0.01 e in the median, and by about 0.3 e at most, in perchlorates, where our DFT code's match a calculation with all the electrons."}, "notes": ["A Bader charge is not an oxidation state: in a salt it's usually smaller, and in an alloy it also counts how the atoms share the space.", "Our own script averages the atoms' charges, and gives any maximum of the density on a bond between two like atoms of a non-metal or metalloid to those atoms.", "Electrons between the atoms, as in an electride, count as an atom's unless the density has a maximum there.", "The values leave out spin–orbit coupling.", "The remaining notes are on the crystal's structure and ground state.", "r²SCAN puts grey tin, the reference for Sn, about 0.1 eV per atom too far below white tin, the metal (against the real difference in Mehl et al., arXiv:2010.07168). So a metal's formation energy can be about 0.1 eV too high for each Sn atom, as our fit to measured intermetallics also finds, with a wide scatter. That changes its energy above the hull only where elemental Sn is a competing phase."], "structure": {"cell": {"a": 4.578, "c": 4.056}, "sites": [["Zr", "1a", 0, 0, 0], ["Au", "1c", 0.5, 0.5, 0], ["Sn", "2e", 0, 0.5, 0.5]], "relaxed_in": "r²SCAN", "starting_structure": "a calculated one from the Alexandria database"}, "values": {"mean_charges_e": {"Zr": 1.37, "Au": -0.99, "Sn": -0.19}, "mean_basin_volumes_Å3": {"Zr": 15.8, "Au": 23.9, "Sn": 22.6}}, "ground_state": {"method": "r²SCAN", "program": "our DFT code", "energy_above_hull_meV_per_atom": 129, "magnetic_order": "none"}, "run_times": {"this_property": ["Our DFT code, r²SCAN single point with Bader charges (4 atoms, 2,592 k-points): 39 s on 4 vCPUs (Intel Xeon)."]}}